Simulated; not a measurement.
{"formula": "K2PmInCl6", "space_group": "R3", "property": "effective masses", "method": {"name": "r²SCAN+rVV10 without spin–orbit coupling or phonons, as the bare bands' conductivity masses, averaged over each edge's carriers at 300 K", "program": "Our DFT code and BoltzTraP2 26.3.1"}, "notes": ["A carrier's mass is the harmonic mean over directions.", "The distance to the next band is the least at one k-point, among the states within 0.1 eV of the edge.", "Spin–orbit coupling on its heavy atoms can change the masses markedly.", "Real 4f levels, which are left out, can lie within the gap, and then take the place of a band edge.", "Coordinates of k are in the reciprocal axes of the conventional cell.", "The remaining notes are on the crystal's structure and ground state.", "Pm is calculated as trivalent, with its 4f electrons held in the core, so their moment and levels are left out. Its PAW file is pslibrary's, regenerated with an added f projector that was set by agreement with VASP.", "The gap in r²SCAN+rVV10 is usually too narrow, but the 4f levels that are left out, above all Pr's and Tb's, can really lie inside a wide gap, and make the real one narrower still."], "caution": "Some of these results are doubtful; see the notes after them.", "values": {"electron_mass_mₑ": 3.1, "electron_masses_by_direction_mₑ": {"in the ab plane": 3.3, "along c": 2.8}, "electron_density_of_states_mass_mₑ": 7.4, "effective_density_of_conduction_states_at_300_K_per_cm3": 5.1e+20, "conduction_bottom_at": "near k = (0.52, −0.11, 0.35)", "distance_to_the_next_conduction_band_eV": 0.08, "hole_mass_mₑ": 2.0, "hole_masses_by_direction_mₑ": {"in the ab plane": 1.9, "along c": 2.4}, "hole_density_of_states_mass_mₑ": 2.2, "effective_density_of_valence_states_at_300_K_per_cm3": 8.2e+19, "valence_top_at": "zone-boundary point k = (0, 0, 1.5)", "distance_to_the_next_valence_band_eV": 1.79}, "structure": {"cell": {"a": 7.726, "c": 19.123}, "sites": [["K", "3a", 0, 0, 0], ["K", "3a", 0, 0, 0.4853], ["Pm", "3a", 0, 0, 0.7008], ["In", "3a", 0, 0, 0.2137], ["Cl", "9b", 0.0102, 0.3897, 0.4393], ["Cl", "9b", 0.062, 0.6721, 0.2768]], "relaxed_in": "r²SCAN+rVV10", "starting_structure": "a calculated one from the Alexandria database"}, "ground_state": {"method": "r²SCAN+rVV10", "program": "our DFT code", "energy_above_hull_meV_per_atom": 87, "magnetic_order_without_4f_moments": "none"}, "notes_on_the_results": {"on_the_method": {"known_error": "We have no test on bands as narrow as its electrons', whose masses depend strongly on the functional, and whose real carriers often hop as small polarons."}}, "run_times": {"this_property": ["Our DFT code, r²SCAN+rVV10 single point with band energies, 2 runs (10 atoms, 3×3×3 k-mesh): 6 s (bands at 1 k-point) and 9 s (bands at 30 k-points) on 4 vCPUs (AMD EPYC).", "Our DFT code, r²SCAN+rVV10 single point with band energies, 4 runs (10 atoms, 3×3×3 k-mesh): from 7 s (bands at 158 k-points) to 14 s (bands at 320 k-points) on 16 vCPUs (AMD EPYC), summing to 44 s.", "BoltzTraP2, band interpolation and Boltzmann transport (10 atoms, 4 bands, 377 irreducible k-points): 4 s on 4 vCPUs (AMD EPYC).", "Together these used 13 vCPU-minutes."]}}